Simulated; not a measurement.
{"formula": "Rb4LiCe3Te8", "space_group": "R-3m", "property": "magnetic ground state among collinear orders", "method": {"name": "r²SCAN+rVV10", "program": "dft", "known_error": "On compounds of Ce, Yb and the actinides in our tests, it told rightly whether a magnet has a net moment or is an antiferromagnet in 29 of 41, and gave moments to 30 of 43 that have no magnetic order. Its competing phases and elements may have used any of our builds. Put on one zero, their energies agreed within 0.13 meV per atom in nine of ten, but about one magnetic run in fifty ended in another state."}, "notes": ["The moments are spins alone, and a site's is that within a sphere whose radius is about 0.4 of its atom's shortest bond.", "The values with spin–orbit coupling rest on a further run, with no atom moved and the spins started along c. All the others leave it out. A small change in Ce's spin doesn't show that the coupling matters little.", "r²SCAN leaves the 4f electron of trivalent Ce at the Fermi level, which can make an insulator a metal. A partly filled 4f shell has several states in r²SCAN, and a calculation can end in one that is up to 0.1 eV per atom above the lowest.", "r²SCAN+rVV10 can give a metal moments that are too large, or that the real one lacks, and can choose the wrong order.", "The moment on Ce is the spin alone, without the orbital moment, which opposes the spin and is usually larger."], "caution": "Some of these results are doubtful; see the notes after them.", "values": {"magnetic_order": "antiferromagnetic", "kind_of_order_is_decided_in_this_method": true, "net_moment_μB_per_formula_unit": 0.0, "site_moments_μB": {"Ce": [0.66, -0.66, 0.0]}, "with_spin_orbit": {"sizes_of_spin_moments_μB": {"Ce": {"from": 0.0, "to": 0.64}}}, "without_it_on_the_same_k_points": {"sizes_of_spin_moments_μB": {"Ce": {"from": 0.0, "to": 0.66}}}, "list_of_orders": [{"order": "the ground state's order (spins opposed in all of the Ce–Ce pairs at 4.57 Å and none at 8.78 Å)", "energy_meV_per_magnetic_atom": -24}, {"order": "parallel spins with other moments on Ce", "energy_meV_per_magnetic_atom": -23}, {"order": "spins opposed in none of the Ce–Ce pairs at 4.57 Å and all at 8.78 Å", "energy_meV_per_magnetic_atom": -0.2}, {"order": "parallel spins", "energy_meV_per_magnetic_atom": 0}]}, "structure": {"cell": {"a": 9.16, "c": 25.056}, "sites": [["Rb", "3a", 0, 0, 0], ["Rb", "9e", 0.5, 0, 0], ["Li", "3b", 0, 0, 0.5], ["Ce", "9d", 0.5, 0, 0.5], ["Te", "6c", 0, 0, 0.2355], ["Te", "18h", 0.1647, 0.8353, 0.1004]], "relaxed_in": "r²SCAN+rVV10", "starting_structure": "a calculated one from the Alexandria database"}, "ground_state": {"method": "r²SCAN+rVV10", "program": "dft", "energy_above_hull_meV_per_atom": 75}, "notes_on_the_results": {"notes": ["By their coarse meshes of k-points, the list's energies can be several meV off.", "Spins are opposed in all of the Ce–Ce pairs at 4.58 Å. The spins form alternating (110) layers, 4.6 Å apart.", "This is the lowest state found from six collinear starts. The list's distances and energies, per magnetic atom, are from rougher runs with fewer k-points, on the structure relaxed from parallel spins. With the two compared states relaxed and with the full k-points, this state lies 21 meV per magnetic atom below parallel spins. The list leaves out the state without moments, which lies at +135. The atoms that count as magnetic here are 2/3 of the Ce.", "In its magnetic order, a distortion shifts atoms by up to 0.03 Å, which is averaged out in the structure that is given. Before that averaging, 1/3 of Ce has 6 Te (4 at 3.08 and 2 at 3.14 Å) and 2/3 has 6 Te (2 at 3.12, 2 at 3.13 and 2 at 3.17 Å).", "The ground state's Fermi level lies less than 0.1 eV below a gap of about 0.3 eV, with 2 holes between them for every 32 atoms."]}}